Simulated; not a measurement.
{"material": "amorphous SiO₂/largely crystalline HfO₂ with an oxide layer of 75% Sc and 25% Be", "family": "dipole layers between amorphous silica and largely crystalline hafnia", "design": {"dopant": "Be", "codopant": "Sc", "share": 75}, "added_cations_1e14_per_cm2": {"Be": 1.81, "Sc": 5.44}, "method": "Learned potentials made this structure. NEP89 quenched the two films, and PET-MAD relaxed them, and then, with every mass set to 25 u, melted the middle of the stack at 5000 K, held it at 3200 K for 4.5 ps, cooled it to 1400 K in 9 ps and then to 100 K, and relaxed it. r²SCAN at 500 eV (PAW, Γ point, dipole correction) then relaxed it for up to 12 steps, towards 0.12 eV/Å. Atoms tagged 0 stayed where the potentials put them, and those tagged 2 moved as one body. The undoped stacks' and crystalline oxides' values were calculated beforehand in the DFT code, with the same PAW files. A threshold shift is the vacuum step of a blank, which is the same stack with a layer of HfO₂, less this stack's.", "check_against_measurements": "This method missed its check: for six elements, differences between mean shifts were 0.32 V off, where 0.25 was allowed and predicting no change gives 0.44. That supports a large change's direction, and not its size. The other quantities are unchecked. No measured shift was compared for Be. Measured with Sc alone, in other stacks: −0.05 V for a whole film of its oxide, with fixed charge taken out (Adachi et al., ECS Transactions 11(4), 157, 2007).", "limits": "There is no silicon channel, gate metal or fixed charge, and the layer was put at the interface by hand. The potentials have no explicit long-range electrostatics. PET-MAD's energies favour large dipoles more than r²SCAN's do, so it probably exaggerates differences between layers. The slab's free faces can set its gap. The melt's height is fixed by an assumed volume for each oxide, which the added thickness mostly repeats.", "note": "This is one small glass. Its step scatters from glass to glass by 0.6 to 1.2 V, depending on the layer, so only the mean of many is a prediction. A state's shares are as the DFT code divides it among the atoms, and another division would give other shares.", "zero_of_the_shifts": "The blank only adds HfO₂ to HfO₂, which should shift nothing, yet its vacuum step lies 0.26 ± 0.05 V from that of the stack with no layer, for an unknown cause. So the zero of these shifts is unsure by about that much, and those from the blank were mostly more negative than the measured ones. This layer's mean shift is negative from the blank and positive from the stack with no layer, so the calculation doesn't show which way it moves a threshold.", "threshold_shift_of_all_cells_V": {"mean": -0.103, "standard_error": 0.061, "cells": 128, "mean_from_the_stack_with_no_layer": 0.162}, "r2SCAN": {"vacuum_step_hafnia_less_silica_eV": -0.973, "slab_gap_eV": 4.259, "highest_filled_state_shares": {"O": 0.96, "Si": 0.0, "Hf": 0.04, "Sc": 0.0, "Be": 0.0}, "lowest_empty_state_shares": {"O": 0.35, "Si": 0.0, "Hf": 0.41, "Sc": 0.22, "Be": 0.01}, "threshold_shift_V": -0.586, "largest_force_left_eV_per_angstrom": 0.101, "dopants": {"Be": {"effective_coordination_number": 2.96, "oxygen_bond_angstrom": 1.529, "share_of_its_oxygens_on_Si": 0.17, "share_of_its_oxygens_on_Hf": 0.83}, "Sc": {"effective_coordination_number": 5.11, "oxygen_bond_angstrom": 2.098, "share_of_its_oxygens_on_Si": 0.23, "share_of_its_oxygens_on_Hf": 0.85}}, "Si_O_Si_bridges": 44, "oxygens_on_one_Si": 8, "O_O_bonds": 0}, "structure_from_the_learned_potentials": {"cell_angstrom": [10.5, 10.5, 28.0], "elements": "O O Si O O O O Si Si O O Si O O O Si O O Si Si Si O O Si O O O Si O O Si Si O O O O O Si Si O O O Si Si O O Si O O Si O O O O O O O O O Si O Si Si O O O O Si Si O O Si O Hf O Hf O Hf Hf O O Hf Hf O O O O Hf O O O O O O O Hf O Hf O Hf O Hf O O Hf O O Hf O O O Hf O Hf O O O O O Hf O O O Hf O O O O Hf Hf O Hf Hf Hf O O O Hf O O O O O Hf O Sc Sc O Be O Sc Sc O O O O O Sc O O Sc O Be", "tags": "0111010001010011100100100000110011000100101011101110101000011010111101111122111211212222112221121111121221112222222211111211121212211212222112221111111111111111111", "positions_angstrom": [[2.293, 9.936, 7.03], [7.962, 0.573, 9.834], [4.901, 7.338, 11.927], [2.654, 5.487, 10.552], [10.026, 10.475, 7.236], [8.003, 4.412, 13.021], [7.614, 9.796, 5.927], [3.198, 8.731, 6.436], [0.568, 2.601, 8.504], [6.123, 8.752, 15.322], [9.346, 1.275, 5.139], [4.311, 10.424, 11.474], [1.461, 1.271, 8.511], [9.196, 4.045, 5.27], [5.598, 3.745, 12.228], [6.387, 6.457, 9.637], [6.397, 7.028, 12.464], [6.15, 9.936, 8.082], [1.002, 10.329, 7.93], [7.089, 4.129, 11.699], [3.392, 6.002, 7.312], [3.493, 7.612, 7.589], [1.044, 7.615, 17.098], [0.441, 7.893, 5.636], [5.853, 1.203, 6.121], [0.282, 7.858, 7.277], [1.754, 5.787, 7.379], [6.083, 5.442, 6.578], [7.386, 7.674, 10.116], [5.424, 0.071, 10.359], [0.398, 6.431, 8.088], [9.341, 2.633, 6.059], [6.915, 5.145, 10.434], [3.732, 3.132, 10.463], [2.081, 8.043, 5.364], [0.166, 2.857, 6.962], [4.703, 9.292, 5.954], [2.973, 4.241, 9.572], [6.062, 10.117, 6.466], [10.09, 9.16, 5.055], [3.212, 3.475, 13.122], [6.029, 2.026, 8.582], [1.297, 6.29, 10.957], [9.2, 10.286, 5.83], [0.912, 9.412, 9.289], [1.523, 3.745, 9.084], [1.48, 9.32, 10.796], [9.614, 5.577, 7.492], [1.304, 1.03, 13.641], [4.239, 2.913, 11.996], [9.843, 2.399, 9.555], [6.267, 6.156, 8.021], [1.838, 7.795, 11.224], [4.55, 5.86, 6.111], [2.822, 10.222, 10.91], [10.116, 6.56, 5.124], [7.469, 5.895, 5.805], [5.995, 3.833, 6.582], [8.076, 2.392, 7.039], [6.441, 0.556, 9.234], [3.904, 6.778, 13.097], [9.087, 5.544, 5.915], [8.803, 1.748, 10.617], [3.85, 4.76, 8.282], [0.387, 9.774, 11.874], [0.79, 5.491, 12.27], [4.931, 6.919, 10.35], [7.756, 7.709, 11.742], [6.465, 2.39, 7.064], [7.659, 2.791, 11.008], [0.316, 6.404, 9.67], [10.474, 0.395, 12.966], [6.488, 4.581, 19.258], [9.979, 8.906, 17.661], [4.64, 0.566, 20.936], [8.132, 1.828, 22.515], [3.043, 1.978, 18.616], [1.063, 6.078, 18.826], [5.379, 1.175, 15.606], [6.378, 2.979, 22.944], [4.52, 7.506, 17.178], [6.213, 8.711, 17.458], [9.879, 4.413, 21.412], [9.676, 4.14, 14.99], [4.64, 5.816, 20.93], [9.886, 0.537, 22.889], [1.129, 0.571, 20.931], [4.634, 7.075, 22.512], [9.856, 4.675, 19.192], [9.709, 7.289, 18.799], [9.888, 8.228, 22.942], [8.136, 8.544, 21.129], [4.637, 8.542, 21.123], [2.764, 7.209, 18.998], [2.788, 4.484, 15.345], [4.633, 1.828, 22.515], [4.576, 4.49, 17.409], [2.719, 3.674, 17.344], [7.109, 0.758, 14.689], [2.891, 8.62, 17.593], [2.885, 9.957, 19.228], [1.13, 1.828, 22.514], [0.947, 6.515, 14.535], [1.129, 3.295, 21.122], [1.132, 7.079, 22.509], [1.276, 10.202, 17.105], [4.485, 10.092, 17.12], [8.087, 5.93, 18.903], [6.389, 0.537, 22.886], [4.632, 3.29, 21.12], [2.882, 5.786, 22.874], [9.885, 9.665, 21.415], [8.128, 5.821, 20.932], [2.881, 4.409, 21.41], [8.13, 3.294, 21.124], [1.124, 5.819, 20.929], [8.292, 2.559, 16.62], [2.704, 4.67, 19.216], [6.545, 7.162, 18.638], [9.594, 5.867, 13.715], [3.306, 2.076, 15.746], [2.883, 8.226, 22.94], [5.752, 1.776, 17.576], [4.656, 0.715, 18.855], [6.032, 3.076, 15.27], [6.383, 5.786, 22.888], [1.091, 4.949, 17.198], [6.383, 8.227, 22.945], [8.008, 9.235, 14.502], [6.388, 9.661, 21.418], [8.14, 0.57, 20.933], [1.262, 0.91, 18.785], [9.774, 3.842, 16.98], [6.381, 4.412, 21.414], [0.681, 2.424, 17.625], [9.88, 2.98, 22.942], [2.883, 0.536, 22.882], [8.134, 7.076, 22.516], [2.882, 2.977, 22.94], [8.091, 5.066, 17.133], [10.139, 10.088, 19.189], [1.135, 8.545, 21.118], [9.879, 5.787, 22.884], [2.886, 9.661, 21.415], [4.651, 8.988, 12.265], [6.47, 3.664, 17.29], [4.368, 8.553, 14.455], [8.789, 7.38, 14.676], [1.408, 7.483, 15.563], [2.552, 8.573, 15.391], [2.42, 5.444, 13.65], [7.929, 2.748, 14.656], [6.141, 9.819, 19.174], [9.034, 6.8, 12.008], [7.811, 9.128, 12.509], [8.203, 9.143, 16.844], [4.088, 10.491, 14.49], [4.593, 5.978, 18.77], [9.516, 1.402, 12.064], [4.415, 1.325, 12.28], [2.24, 0.349, 15.19], [9.708, 10.292, 14.264], [3.227, 3.215, 14.667]]}, "structure_after_r2SCAN": {"cell_angstrom": [10.5, 10.5, 28.0], "elements": "O O Si O O O O Si Si O O Si O O O Si O O Si Si Si O O Si O O O Si O O Si Si O O O O O Si Si O O O Si Si O O Si O O Si O O O O O O O O O Si O Si Si O O O O Si Si O O Si O Hf O Hf O Hf Hf O O Hf Hf O O O O Hf O O O O O O O Hf O Hf O Hf O Hf O O Hf O O Hf O O O Hf O Hf O O O O O Hf O O O Hf O O O O Hf Hf O Hf Hf Hf O O O Hf O O O O O Hf O Sc Sc O Be O Sc Sc O O O O O Sc O O Sc O Be", "tags": "0111010001010011100100100000110011000100101011101110101000011010111101111122111211212222112221121111121221112222222211111211121212211212222112221111111111111111111", "positions_angstrom": [[2.293, 9.936, 7.03], [7.933, 0.601, 9.822], [4.962, 7.454, 11.906], [2.631, 5.552, 10.504], [10.026, 10.475, 7.236], [7.994, 4.582, 12.883], [7.614, 9.796, 5.927], [3.198, 8.731, 6.436], [0.568, 2.601, 8.504], [6.11, 9.012, 15.105], [9.346, 1.275, 5.139], [4.306, 10.525, 11.485], [1.461, 1.271, 8.511], [9.196, 4.045, 5.27], [5.578, 3.928, 12.065], [6.396, 6.565, 9.594], [6.482, 7.199, 12.389], [6.15, 9.936, 8.082], [1.002, 10.329, 7.93], [7.094, 4.248, 11.581], [3.392, 6.002, 7.312], [3.493, 7.612, 7.589], [0.927, 7.962, 16.854], [0.441, 7.893, 5.636], [5.853, 1.203, 6.121], [0.282, 7.858, 7.277], [1.754, 5.787, 7.379], [6.083, 5.442, 6.578], [7.367, 7.826, 9.996], [5.368, 0.092, 10.316], [0.398, 6.431, 8.088], [9.341, 2.633, 6.059], [7.013, 5.28, 10.346], [3.702, 3.146, 10.378], [2.081, 8.043, 5.364], [0.166, 2.857, 6.962], [4.703, 9.292, 5.954], [2.933, 4.277, 9.546], [6.062, 10.117, 6.466], [10.09, 9.16, 5.055], [3.2, 3.641, 12.963], [6.029, 2.026, 8.582], [1.268, 6.35, 10.909], [9.2, 10.286, 5.83], [0.946, 9.415, 9.287], [1.482, 3.777, 9.079], [1.475, 9.376, 10.809], [9.614, 5.577, 7.492], [1.282, 1.279, 13.406], [4.252, 3.039, 11.894], [9.821, 2.416, 9.518], [6.267, 6.156, 8.021], [1.81, 7.843, 11.247], [4.55, 5.86, 6.111], [2.796, 10.302, 10.978], [10.116, 6.56, 5.124], [7.469, 5.895, 5.805], [5.995, 3.833, 6.582], [8.076, 2.392, 7.039], [6.419, 0.56, 9.226], [3.971, 6.886, 13.072], [9.087, 5.544, 5.915], [8.748, 1.812, 10.562], [3.85, 4.76, 8.282], [0.345, 9.863, 11.832], [0.735, 5.526, 12.185], [4.95, 6.984, 10.34], [7.787, 7.907, 11.604], [6.465, 2.39, 7.064], [7.618, 2.877, 10.922], [0.276, 6.458, 9.654], [10.455, 0.542, 12.874], [6.362, 4.964, 18.966], [9.877, 9.291, 17.378], [4.518, 0.984, 20.644], [8.01, 2.246, 22.223], [2.945, 2.34, 18.376], [0.939, 6.47, 18.54], [5.313, 1.446, 15.343], [6.256, 3.397, 22.652], [4.387, 7.871, 16.779], [6.125, 9.076, 17.213], [9.756, 4.832, 21.12], [9.652, 4.389, 14.814], [4.518, 6.234, 20.638], [9.763, 0.956, 22.597], [1.007, 0.99, 20.639], [4.512, 7.494, 22.22], [9.726, 5.067, 18.91], [9.572, 7.677, 18.512], [9.766, 8.647, 22.65], [8.014, 8.962, 20.837], [4.515, 8.961, 20.831], [2.676, 7.578, 18.716], [2.61, 4.654, 15.14], [4.511, 2.246, 22.223], [4.454, 4.835, 17.123], [2.592, 4.004, 17.136], [7.092, 1.018, 14.485], [2.778, 8.979, 17.333], [2.788, 10.328, 18.956], [1.008, 2.247, 22.222], [0.921, 6.785, 14.321], [1.007, 3.714, 20.83], [1.009, 7.497, 22.217], [1.211, 10.552, 16.854], [4.401, 10.428, 16.868], [7.96, 6.309, 18.604], [6.267, 0.956, 22.594], [4.51, 3.708, 20.828], [2.76, 6.204, 22.582], [9.763, 10.084, 21.123], [8.006, 6.24, 20.64], [2.759, 4.827, 21.118], [8.008, 3.713, 20.832], [1.002, 6.237, 20.637], [8.204, 2.869, 16.446], [2.598, 5.059, 18.942], [6.38, 7.507, 18.349], [9.573, 6.103, 13.584], [3.266, 2.286, 15.522], [2.76, 8.644, 22.648], [5.667, 2.113, 17.301], [4.557, 1.082, 18.576], [5.98, 3.338, 14.996], [6.261, 6.204, 22.596], [0.978, 5.308, 16.955], [6.26, 8.646, 22.653], [7.964, 9.479, 14.312], [6.266, 10.08, 21.126], [8.018, 0.989, 20.641], [1.171, 1.26, 18.525], [9.668, 4.172, 16.793], [6.259, 4.831, 21.122], [0.59, 2.78, 17.399], [9.758, 3.398, 22.65], [2.76, 0.955, 22.59], [8.012, 7.494, 22.224], [2.759, 3.396, 22.648], [7.969, 5.409, 16.852], [10.034, 10.46, 18.905], [1.012, 8.964, 20.826], [9.757, 6.206, 22.592], [2.763, 10.08, 21.123], [4.674, 9.087, 12.242], [6.359, 4.006, 16.996], [4.302, 8.681, 14.422], [8.769, 7.638, 14.541], [1.28, 7.817, 15.323], [2.397, 8.894, 15.141], [2.38, 5.637, 13.487], [7.908, 2.98, 14.466], [6.04, 10.196, 18.914], [9.091, 7.033, 11.861], [7.826, 9.352, 12.322], [8.084, 9.511, 16.633], [4.058, 10.647, 14.301], [4.488, 6.329, 18.468], [9.438, 1.498, 12.013], [4.5, 1.468, 12.214], [2.204, 0.572, 14.953], [9.758, 10.455, 14.223], [3.118, 3.402, 14.477]]}, "run_times": ["melt and quench of 2 cells with the learned potential PET-MAD, 64 runs (163 atoms): 2,626 to 5,977 s each on 4 vCPUs (AMD EPYC, Intel Xeon).", "r²SCAN relaxation, 128 runs (163 atoms): 97 to 1,027 s each on 16 vCPUs (AMD EPYC, Intel Xeon).", "HSE06 single point, 4 runs (163 atoms): 608 to 987 s each on 16 vCPUs (AMD EPYC, Intel Xeon)."]}